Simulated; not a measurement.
{"formula": "BaYAl", "space_group": "Cmcm", "property": "altermagnetism and spin splitting", "method": {"name": "r²SCAN+rVV10", "program": "dft", "known_error": "Its classing of a given order agreed with a second analysis for all 137 antiferromagnets in our tests, so it is as sure as the calculated order and structure."}, "notes": ["In the calculated order, spins are opposed in all of the Ba–Ba pairs at 4.19 Å and in none at 4.40 Å. The real crystal's pattern can be another."], "caution": "The crystal's structure or ground state is in some doubt; see the notes after the results.", "values": {"is_altermagnet": false, "largest_spin_moment_within_a_sphere_μB": 0.05}, "structure": {"cell": {"a": 4.396, "b": 24.486, "c": 4.193}, "sites": [["Ba", "4c", 0, 0.1791, 0.25], ["Y", "4c", 0, 0.4402, 0.25], ["Al", "4c", 0, 0.034, 0.25]], "relaxed_in": "r²SCAN+rVV10", "starting_structure": "a calculated one from the Alexandria database"}, "ground_state": {"method": "r²SCAN+rVV10", "program": "dft", "energy_above_hull_meV_per_atom": 95, "magnetic_order": "antiferromagnetic"}, "notes_on_the_results": {"notes": ["It isn't an altermagnet, since a translation takes one spin's atoms to the other's, which makes the two spins' bands the same at every k-point. None of the orders that were searched is one.", "The remaining notes are on the crystal's structure and ground state.", "Only some starts reach its moments, and DFT often gives such a metal moments that the real one lacks, so this one's may not be real.", "In its magnetic order, a distortion strains the crystal by up to 0.9% and shifts atoms by up to 0.05 Å, which is averaged out in the structure that is given."]}}